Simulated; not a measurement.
{"film": "amorphous Ga–Zn oxide (Ga:Zn = 1:1)", "defect": "one added O", "series": "Added O atoms in amorphous Ga–Zn oxide (Ga:Zn = 1:1), from site to site", "method": "Plane-wave PAW DFT in our DFT code, at the one k-point (¼, ¼, ¼) and at the film's own fixed lattice. r²SCAN found the structures, with the middle of a smooth cutoff at 330 eV in the searches and then at 540 eV. HSE06, DD-PBE0 and HISS are single points at those structures, at 510 eV. DD-PBE0 has 1/ε∞ = 0.306 of exact exchange, by the film's calculated ε∞, and HISS is a double range-separated hybrid. An even number of electrons was relaxed without spin, and then tested for a lower magnetic state in r²SCAN, but in the hybrids only at a peroxide's saddles with a narrow gap. \"HSE06, relaxed\" is no single point, but has each structure converged again in HSE06. At each charge DFT relaxed starting structures about the site. Where a first round of those gave a form of the wanted sort, with an even number of electrons, a learned potential proposed more. The lowest form of that sort was taken, which needn't be the lowest in the cell. Where hops were searched, it then settled, step by step, into any lower minimum that it reaches with its charge kept, either over less than 0.2 eV or, if that minimum is no hop away, by a way no higher than its lowest hop. The film wasn't annealed about it. At −2 the added O is an oxide ion like the rest, and is taken to be the one that is left over when all O are matched to the perfect film's sites by the least movement. At 0 two O are bonded, as a peroxide. The first starts lay within about 3.5 Å of the chosen O, and were followed wherever they relaxed to. The charge −1, which has one hole within 4.2 Å of the added O, was searched from their forms. A single hole counts as trapped if two atoms have at least 0.45 of its spin in r²SCAN, by Hirshfeld's moments. r²SCAN tends to spread a hole, and to distort the film too little about it. It may find none where a hybrid would, and the hybrids' single points may bind one too weakly. That, or a missed form, would make the correlation energy U too low. So a hole was also relaxed in HSE06 directly, with the metals pushed back from one O near the defect, and the spin set there. It began from r²SCAN's lowest minimum, or from the form with no hole, and r²SCAN's starts may include its result. In \"HSE06, relaxed\", levels and comparisons between sites take the lower of the two forms, unless that hole went over 4.2 Å away. Where it's over 0.1 eV the lower, those comparisons leave out the other methods' values that involve this charge, as a film's means always do. They leave out those values in every method where HSE06's hole didn't stay at the defect, and r²SCAN's lies over 0.2 eV above one that spread or went elsewhere. A formation energy has the Fermi level at the same method's conduction edge, counts O from ½O₂ at rest, and has Kumagai and Oba's correction for a charge's images. A level (q/q′) is the Fermi level at which those charges' lowest forms tie. Unless they say otherwise, levels are counted from the same method's conduction edge in the perfect cell, with its atoms at rest, so a positive one is in the band. The valence edge is that cell's highest filled level, and a level under it means that the holes would rather be in the band. Two charges' forms may lie at different places, and what is calculated from both then includes the energy of that move. The edges are from a 2×2×2 mesh through Γ. Electrons that spread over more than a quarter of the atoms are the band's, and give no value. Atoms' charges and spins, lengths and harmonic wavenumbers are r²SCAN's, the last with all but the defect's own atoms held. A free energy adds the ideal gases, those atoms' modes and an O₂'s spin states, less the chosen O's three modes for each O of the film that those atoms include or replace, and no other change in the film's vibrations or edges. To see whether the glass itself had relaxed, each of r²SCAN's forms was undone and relaxed, which can miss a gain. A form one hop away wasn't, and may include one. It's the end of a hop that was recorded, and others may end lower. In, Ga and Zn count as bonded to O, F or N within 2.65, 2.35 and 2.5 Å, and to Cl within 0.35 more. Two anions are bonded within 2.1 Å, or 2.3 with Cl. A metal's count of O leaves out an added O₂. Its bond to O is broken or made if it passes that length by 0.15 Å on both sides. Coordinates are in Å from the middle of the defect's anions, or from the O that has most of a lone hole, as are a form's distances to the chosen site and to other forms. The film's change leaves out any atom that is added or taken out, with its bonds.", "film's_making": "The film is modelled by 8 cubic, periodic and stoichiometric cells of 162 atoms, with no surface and no hydrogen of their own. A learned potential cooled each from a melt, at 10 K/ps from 1,900 to 700 K, at no pressure. r²SCAN relaxed the cells to zero pressure, though a cube keeps a shear stress of about 1 GPa, and aged them: it put a vacancy (neutral, and +2) or a proton at each O, or a hydride beside each metal atom, relaxed, undid that and relaxed again, and kept any form that was over 0.04 eV lower with no O–O or metal–metal bond. A wider search can still find lower ones. A sputtered or ALD film isn't made so, and its structure may differ.", "known_errors": "At 30 sites of ten such defects in three compositions, r²SCAN's search was repeated with up to twice the starts and other random shakes. Of their 55 forms, 51 kept their energy within 0.05 eV. The other four differed by 0.3 to 0.5 eV (20 to 35% of r²SCAN's mean gap), two each way, so a search can miss a lower form. In cells four times as large, relaxed again in r²SCAN at the lower cutoff and with no new search, 55 formation energies moved by 0.13 eV, and 39 levels by 0.12 (root mean squares; both about 9% of that gap). Those of charged added O, of two holes and of two trapped electrons moved by up to 0.5. At the same structures, 16 r²SCAN levels differed in VASP by 0.04 eV, and 47 formation energies by 0.08 (root mean squares; 3 and 6% of that gap). From each method's conduction edge, 27 two-electron levels of added O, and of N, F or Cl in an O's place, lay on average 0.60 eV higher in r²SCAN than in the RPA with G₀W₀'s edge, and 0.42 higher in HSE06 (20 and 14% of G₀W₀'s gap). DD-PBE0's and HISS's differed from the RPA's by 2 and 4% of it (root mean squares).", "lab_check": "No energy or level of this defect in an amorphous film was compared with a measurement, so those and their trends with composition are unchecked. We found no sound measured energy of a peroxide of In, Ga or Zn. In crystals, the enthalpies of making Li₂O₂, SrO₂ and BaO₂ from their metals' oxides and O₂ were compared with measured ones, at 298 K and with r²SCAN's harmonic modes. HSE06's were too high by 0.29 eV for each added O (a root mean square; 49% of their size), which misses our bar of 0.2 eV, DD-PBE0's by 49%, HISS's by 41% and r²SCAN's by 27%. HSE06's changes between metals were off by 17% of the measured changes, within our bar of 50%. HSE06's gap of amorphous InGaZnO₄ is 21% under measured ones, and DD-PBE0's and HISS's are 8 to 9% over.", "cell": {"atoms": "Ga36 Zn36 O90", "side_Å": 12.66, "film's_density_g/cm³": 5.17}, "site": "cell 6, site 107, an O that was chosen at random, apart from its cell's others", "cell's_gap_eV": {"r²SCAN": 1.76, "HSE06": 2.97, "DD-PBE0": 4.23, "HISS": 3.91, "HSE06, relaxed": 2.98}, "calculated_static_permittivity_in_the_correction": 10.8, "charges": [{"charge": "0", "starting_structures": "48", "it_is": "a peroxide ion", "bonds": ["O–O at 1.494 Å"], "its_anions": [{"atom": "O", "its_metals_(and_how_many_O_each_has)": "Ga at 1.98 Å (5 O), Zn at 2.15 Å (5 O)", "Bader_charge_e": -0.68}, {"atom": "O", "its_metals_(and_how_many_O_each_has)": "Ga at 1.92 Å (4 O), Zn at 1.98 Å (4 O), Zn at 2.15 Å (4 O)", "Bader_charge_e": -0.77}], "from_the_chosen_site_Å": 2.94, "film's_change": {"furthest_move": "O by 0.33 Å"}, "atoms_within_3.5_Å_xyz": "O -0.48 0.44 -0.37; O 0.48 -0.44 0.37; Zn -0.83 -1.66 1.23; Ga 2.04 0.63 0.64; Zn 0.82 -1.78 -1.27; Ga -0.69 2.22 0.46; O 1.24 2.31 0.45; Zn -1.00 0.71 -2.44; O -1.03 -2.51 -0.60; O -1.16 1.57 2.19; O 2.74 0.18 -1.03; O 0.67 -0.66 -2.80; O -2.45 -0.66 1.54; O -1.56 2.41 -1.22; Ga 2.06 0.57 -2.73", "its_own_atoms'_wavenumbers_cm⁻¹": [809, 603, 492, 325, 284, 268], "formation_energy_eV": {"r²SCAN": 0.87, "HSE06": 1.11, "DD-PBE0": 1.1, "HISS": 1.08, "HSE06, relaxed": 1.09}, "to_add_for_a_free_energy_eV": {"against": "0.2 bar of O₂"}}, {"charge": "−1", "starting_structures": "17, of which 7 spread the hole over many atoms and 7 trapped their charge on other atoms", "its_anions": [{"atom": "O", "its_metals_(and_how_many_O_each_has)": "Ga at 1.83 Å (4 O), Zn at 1.98 Å (4 O), Ga at 2.00 Å (5 O)", "Bader_charge_e": -1.3}], "atoms_with_at_least_0.1_of_the_hole's_spin": [{"atom": "O", "its_metals_(and_how_many_O_each_has)": "Zn at 1.94 Å (5 O), Zn at 1.96 Å (4 O), Ga at 2.01 Å (5 O)", "Bader_charge_e": -1.13, "spin": 0.31, "is_the_defect's_own_atom": false}, {"atom": "O", "its_metals_(and_how_many_O_each_has)": "Ga at 1.88 Å (4 O), Ga at 1.91 Å (5 O), Zn at 2.01 Å (5 O)", "Bader_charge_e": -1.18, "spin": 0.22, "from_the_first_Å": 2.49, "is_the_defect's_own_atom": false}, {"atom": "Zn", "Bader_charge_e": 1.43, "spin": 0.12, "from_the_first_Å": 1.94, "is_the_defect's_own_atom": false}], "from_the_chosen_site_Å": 4.23, "film's_change": {"furthest_move": "O by 1.03 Å", "move_over_0.5_Å": "1 O and 1 Ga", "bonds_broken": "1 Ga–O and 1 Zn–O", "bonds_made": "1 Zn–O"}, "atoms_within_3.5_Å_xyz": "O 0.00 0.00 0.00; Ga -0.41 -1.33 -1.19; Zn 1.72 0.14 0.97; Ga -1.44 0.53 1.28; O -0.08 1.81 1.68; O -2.04 -0.68 -1.75; O -0.66 -2.76 -0.07; Zn -2.03 1.26 -1.57; O -1.77 -1.18 1.95; O -2.73 1.39 0.23; O 2.95 -0.80 -0.32; O -0.73 2.68 -1.35; O 0.46 -1.40 -2.82; O 1.64 -1.01 2.53; Ga -0.63 3.11 0.44; Zn -0.05 -1.78 2.88", "formation_energy_eV": {"r²SCAN": -0.13, "HSE06": 0.3, "DD-PBE0": -0.15, "HISS": 0.0, "HSE06, relaxed": 0.11}, "of_which_the_images'_correction_in_r²SCAN_eV": 0.13, "the_hole_as_it_relaxed_in_HSE06_directly,_with_that_method's_lengths_and_spins": {"its_anions": [{"atom": "O", "its_metals_(and_how_many_O_each_has)": "Ga at 1.90 Å (4 O), Zn at 1.97 Å (5 O)", "spin": 0.81}], "atoms_with_at_least_0.1_of_the_hole's_spin": [{"atom": "O", "its_metals_(and_how_many_O_each_has)": "Ga at 1.90 Å (4 O), Zn at 1.97 Å (5 O)", "spin": 0.81, "is_the_defect's_own_atom": true}], "from_the_chosen_site_Å": 4.39, "from_the_other_charges'_forms_Å": {"0": 5.5, "−2": 0.2}, "film's_change": {"furthest_move": "Zn by 1.02 Å", "move_over_0.5_Å": "1 Zn, 1 Ga and 1 O", "bonds_broken": "1 Ga–O and 1 Zn–O", "bonds_made": "1 Zn–O"}, "formation_energy_eV": {"HSE06, relaxed": 0.11}}}, {"charge": "−2", "starting_structures": "39", "it_is": "an oxide ion", "its_anions": [{"atom": "O", "its_metals_(and_how_many_O_each_has)": "Ga at 1.80 Å (4 O), Zn at 1.90 Å (4 O), Zn at 2.14 Å (5 O)", "Bader_charge_e": -1.31}], "from_the_chosen_site_Å": 4.29, "film's_change": {"furthest_move": "Zn by 1.05 Å", "move_over_0.5_Å": "1 Zn, 1 Ga and 2 O", "bonds_broken": "1 Ga–O and 2 Zn–O", "bonds_made": "2 Zn–O"}, "atoms_within_3.5_Å_xyz": "O 0.00 0.00 0.00; Ga -1.18 -1.27 -0.47; Zn 0.44 0.32 1.83; Zn 1.95 0.41 -0.76; O 2.55 -0.81 0.61; O -0.71 -1.43 -2.25; O 1.29 2.33 -0.89; O -1.18 1.50 2.17; O -2.91 -0.63 -0.63; O -1.44 -2.58 0.81; Ga 0.29 -0.14 -3.14; Ga -0.27 2.71 -1.71; O -1.73 2.69 -0.61; O -0.81 1.33 -2.88; O 2.00 -0.21 -2.60; Zn -3.03 1.29 -0.73; O 1.88 1.78 2.17; O 0.70 -0.99 3.22", "its_own_atoms'_wavenumbers_cm⁻¹": [690, 424, 265], "formation_energy_eV": {"r²SCAN": -1.33, "HSE06": -1.58, "DD-PBE0": -2.65, "HISS": -2.48, "HSE06, relaxed": -1.61}, "of_which_the_images'_correction_in_r²SCAN_eV": 0.5, "to_add_for_a_free_energy_eV": {"against": "0.2 bar of O₂", "100 °C": 0.39}}], "between_the_charges'_forms_in_r²SCAN_Å": {"0 and −1": 5.9, "0 and −2": 5.3, "−1 and −2": 1.2}, "levels_from_the_conduction_edge_eV": {"(0/−2)": {"r²SCAN": -1.1, "HSE06": -1.34, "DD-PBE0": -1.88, "HISS": -1.78, "HSE06, relaxed": -1.35}, "(0/−1)": {"r²SCAN": -1.0, "HSE06": -0.81, "DD-PBE0": -1.25, "HISS": -1.08, "HSE06, relaxed": -0.98}, "(−1/−2)": {"r²SCAN": -1.21, "HSE06": -1.87, "DD-PBE0": -2.5, "HISS": -2.48, "HSE06, relaxed": -1.72}}, "those_levels_over_the_valence_edge_eV": {"(0/−2)": {"r²SCAN": 0.66, "HSE06": 1.63, "DD-PBE0": 2.36, "HISS": 2.13, "HSE06, relaxed": 1.63}, "(0/−1)": {"r²SCAN": 0.77, "HSE06": 2.16, "DD-PBE0": 2.98, "HISS": 2.83, "HSE06, relaxed": 2.0}, "(−1/−2)": {"r²SCAN": 0.55, "HSE06": 1.1, "DD-PBE0": 1.73, "HISS": 1.43, "HSE06, relaxed": 1.26}}, "correlation_energy_U,_the_second_electron's_level_less_the_first's_eV": {"r²SCAN": -0.21, "HSE06": -1.06, "DD-PBE0": -1.25, "HISS": -1.4, "HSE06, relaxed": -0.74}, "stablest_of_these_charges_at_the_conduction_edge,_before_any_hop": {"r²SCAN": "−2", "HSE06": "−2", "DD-PBE0": "−2", "HISS": "−2", "HSE06, relaxed": "−2"}, "those_methods_agree_on_it": true, "notes": ["At charge −2, this is the form into which it settled while its hops were searched, 0.06 eV under the first search's lowest in r²SCAN."], "note_on_the_runs": "A run of rough relaxations has up to four, with the time of all and the steps of the longest.", "run_times": ["rough r²SCAN relaxations of a search, in our DFT code, 47 runs (162 to 163 atoms): 56 to 1,346 s each on 4 vCPUs (AMD EPYC, AMD EPYC 9755, Intel Xeon).", "relaxations with a learned potential, and not DFT, 2 runs (163 atoms): 5 to 6 s each on one shared H100.", "r²SCAN relaxation and single point, in our DFT code, 6 runs (162 to 163 atoms): 194 to 657 s each on 8 vCPUs (AMD EPYC, AMD EPYC 9755, Intel Xeon).", "single points in HSE06, DD-PBE0, HISS, with the search for lower states, in our DFT code, 6 runs (162 to 163 atoms): 36 to 124 s each on one H100.", "HSE06 relaxation and single point, in our DFT code, 7 runs (162 to 163 atoms): 19 to 57 s each on one H100.", "r²SCAN force constants by finite differences, in our DFT code, 4 runs (162 to 163 atoms): 206 to 965 s each on 8 vCPUs (AMD EPYC, Intel Xeon).", "HSE06 relaxation and single point, in our DFT code (163 atoms): 1,854 s on 16 vCPUs (AMD EPYC).", "the molecule O₂ in each method, in our DFT code (2 atoms): 79 s on one H200.", "single points in r²SCAN, HSE06, DD-PBE0, HISS, with the search for lower states, in our DFT code (162 atoms): 131 s on one H100.", "single points in HSE06, with the search for lower states, in our DFT code (162 atoms): 38 s on one H100."]}